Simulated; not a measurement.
{"subject": "2H-MoSe₂ with Re on 3.12% of the Mo sites (5.0×10²⁰ cm⁻³)", "series": ["Dopants on 3.12% of the Mo sites of 2H-MoSe₂ (5.0×10²⁰ cm⁻³)", "Re on Mo in 2H-MoSe₂"], "host": {"name": "2H-MoSe₂", "space_group": "P6_3/mmc", "conventional_vectors_ang": {"a": [3.305, 0.0, 0.0], "b": [-1.653, 2.863, 0.0], "c": [0.0, 0.0, 13.093]}, "about": "Its lattice was relaxed beforehand in our DFT code, with r²SCAN+rVV10. It's the bulk layered crystal, and not a monolayer. Where the cell has several layers, only one holds a dopant.", "conduction_edge_at": "0.54 of the way from Γ to K", "valence_edge_at": "Γ"}, "cell": {"about": "One neutral dopant in a periodic cell with the undoped lattice, so the dopants form an ordered array, all of them substitutional, with no pairs, clusters or compensating defects. It doesn't show whether so much can be dissolved, or how much of it would be active in a real sample. In particular, one neutral dopant can't form a negative DX centre by taking another's electron.", "formula": "Mo31Se64Re", "nearest_dopants_apart_ang": 13.1, "vectors_ang": [[0.0, 0.0, -13.093], [6.611, -11.45, 0.0], [-13.221, 0.0, 0.0]]}, "structure": {"method": "r²SCAN+rVV10 in VASP 6.6.1 (our patched build), on a k-mesh of 3×3×3, through Γ, with our own optimiser. PBEsol first relaxed 6 starts with no symmetry in a cell of 72 atoms: the dopant on its site, with its neighbours moved out or in, with a bond broken in either of two ways, and shaken. r²SCAN+rVV10 then relaxed the lowest few there, each with the symmetry that it nearly had, and the best once more with no symmetry and a bond stretched. The lowest, and up to three others that might be lower at this concentration, were then relaxed in this cell. A form with less symmetry is taken only if it's lower by about 0.03 eV. In r²SCAN+rVV10, a dopant whose valence differs from the replaced atom's began with a moment, and unless one is given lost it, or was lower without it. A hybrid's own relaxation, which wasn't run, might trap a carrier that this leaves free.", "site": "Mo site, beside 6 Se", "point_group": "-6m2", "keeps_the_site's_symmetry": true, "dopant's_move_ang": 0.0, "bonds_ang": ["Se 2.511", "Se 2.511", "Se 2.511", "Se 2.511", "Se 2.511", "Se 2.511"], "the_replaced_atom's_bonds_ang": ["Se 2.530", "Se 2.530", "Se 2.530", "Se 2.530", "Se 2.530", "Se 2.530"], "atoms_near_the_dopant_ang": ["Re 0.000 0.000 0.000", "Se 1.639 -0.946 1.650", "Se 1.639 -0.946 -1.650", "Se -1.639 -0.946 1.650", "Se -1.639 -0.946 -1.650", "Se 0.000 1.893 1.650", "Se 0.000 1.893 -1.650", "Mo -3.305 0.009 0.000", "Mo 3.305 0.009 0.000", "Mo 1.645 -2.867 0.000", "Mo -1.645 -2.867 0.000", "Mo -1.660 2.858 0.000", "Mo 1.660 2.858 0.000", "Se 0.000 -3.822 1.667", "Se 0.000 -3.822 -1.667", "Se -3.310 1.911 1.667", "Se -3.310 1.911 -1.667", "Se 3.310 1.911 1.667", "Se 3.310 1.911 -1.667"]}, "lattice_strain": {"method": "r²SCAN+rVV10 in VASP 6.6.1 (our patched build): the doped cell's stress, less the undoped cell's and corrected for the plane waves' cutoff and the forces left on its atoms, over the host's stiffness. This is the strain that would free the cell, to first order, averaged over the dopant's orientations. It includes the free carriers' own effect. The bands below are at the undoped lattice, and the gap's further change is the undoped host's under this strain, in r²SCAN+rVV10.", "known_error": "Against measured lattices, for 17 dopants in Si, Ge, diamond, GaAs, GaSb and two oxides, the median error in the strain over the dopants' density was 0.25 Å³, or 9%, with every sign right, which passed our check. In those oxides, Nb's in SrTiO₃ was 1% too large, and Sn's in In₂O₃ 37% too small. It has no layered host. ", "mean_linear_strain_percent": -0.083, "by_axis_percent": {"across c": -0.06, "along c": -0.13}, "linear_strain_over_the_dopants'_density_ang3": -1.65, "gap's_further_change_eV": -0.005}, "bands": {"method": "Each method is a self-consistent run in VASP 6.6.1 (our patched build) on the structure above, with a Gaussian smearing of 0.08 eV and no spin–orbit coupling. Our own script unfolds its orbitals by projecting them on the host's Bloch states. A doped cell's band edge is where most of the weight of the host's edge state has gone, so the dopant's own states may lie in the gap beyond it. Where the dopant splits degenerate states, an edge or valley is the mean of those that fold onto one k-point of the cell. Changes are from the same cell with no dopant, and an edge's own shift is against the mean potential at the cores of the host's atoms beyond the dopant's neighbours. A share on an atom is that of the weight within all the atoms' spheres. Carriers count as free where over half of their orbital (or 35%, if that gives a whole number of them) lies on the host's few states nearest the edge, or nearly all on its nearest dozen, and the edge itself holds some. Two filled orbitals that share one such state evenly count as one. The plane waves reach 330 eV, with the PAW files Mo_sv, Re_pv and Se_GW. The undoped host's Fermi surface for that many carriers comes from fine k-meshes of its primitive cell, in the same method, at 0 K, and gives the rigid bands' values. The unfolded band's shift and slope at one pair of k-points then give the values with the dopant, and those with the same carriers in a uniform background in its place. Those points lie away from the array's Bragg planes, on HSE06's surface for the nearest of 0.5, 1, 2 or 3 carriers in the cell. An ordered array also slows an orbital just by mixing in the host's states that it folds nearby, as a random alloy wouldn't. So the slope is divided by that which the same mixture of up to 14 of the nearest would have in the rigid bands. The Fermi level and the edges keep the array's repulsion between those states, except among nearly level ones, whose mean is taken. The optical mass is ne²/ε₀ωp², with ωp unscreened, so a measured plasma edge lies lower by about √ε∞. It has no enhancement by phonons. None of these functionals has the carriers' dynamical screening, which narrows a real doped crystal's gap, and only the hybrid has part of their exchange. Levels are from the doped cell's valence edge, and their ranges are over the k-points that were run. The dopant's own are the states with over a quarter of their weight on it, within the energies that were looked at. For these levels, an edge that isn't well defined is taken as the undoped cell's, aligned by the potential at the cores, or, in a cell with no free carriers or partly filled band, as its lowest empty level, if that is higher.", "known_error": "The masses missed our check against measured plasma energies: for 10 pairs of host and dopant, HSE06's median error was 32%, and the meta-GGAs' 19 to 34%. In HSE06, Mo in In₂O₃ got no mass, and counts as a miss. P in Ge was within 1%, Sn in In₂O₃ about 10% too light, C in GaAs 45% too heavy, and Nb in SrTiO₃ 65% too light. Two labs' masses for Al in ZnO themselves differ by a factor of 1.8. The rise of the absorption edge, or of the Fermi level over the valence edge, missed our check: for 10 donors in oxides and GaN, HSE06's was always above the measured one, by a median of 0.24 eV, or 82%, and the meta-GGAs' by 0.23 to 0.29 eV. It had the right order in 39 of the 41 pairs of one lab's samples that differ by over 0.05 eV. The gap's narrowing by carriers missed our check: for Si in β-Ga₂O₃ and Zn in GaAs, HSE06 gave only about 12% of that inferred from measurements, and the meta-GGAs about 5%. Which of a dopant's carriers are bound, and its own levels, weren't checked against measurements, and one dopant in a cell can't be a mixture of charge states. Mo on 6.25% of In₂O₃'s In sites has no free electrons here in HSE06, though measured Mo-doped films have 2 to 5×10²⁰ cm⁻³. In our tests on F in ZnO and Al in Si, a cutoff of 620 eV with finer grids moved the meta-GGAs' change of gap, Fermi level and mass by at most 1%. For Al in 54 atoms of Si, a finer k-mesh moved HSE06's by 3%, 1% and under 1%. The array's shape matters. For 147 dopants in two shapes of cell, scaled to one concentration, r²SCAN's change of gap differed by a median of 0.012 eV (28% of it), and for one in ten by over 0.04 eV, or more than its own size. Between two shapes of cell, for 120 donors and acceptors in r²SCAN, the dopant's effect on the Fermi level differed by a median of 0.006 eV (2% of its depth), and for one in ten by over 0.04 eV (9%). Its effect on the mass differed by under 4% of the mass for nine in ten. ", "r²SCAN, a meta-GGA": {"k_mesh": "4×4×4, shifted off Γ", "spin": "It was started with a moment, and the array's moments are all parallel. An edge's level is the two spins' mean.", "outcome": "Each dopant gives 1 free electron to the host's conduction band, or 5.0×10²⁰ cm⁻³.", "undoped_gap_eV": 0.998, "gap_change_eV": -0.021, "conduction_edge": {"shift_eV": -0.049, "weight_kept_percent": 77, "on_the_dopant_percent": 8.7, "split_in_the_majority_spin_between": [{"shift_eV": -0.05, "weight_percent": 89}, {"shift_eV": 0.032, "weight_percent": 9}], "minority_spin_over_majority_eV": 0.014}, "valence_edge": {"shift_eV": -0.028, "weight_kept_percent": 99, "on_the_dopant_percent": 1.6, "minority_spin_over_majority_eV": 0.008}, "next_valleys": [{"band": "conduction", "at": "0.25 of the way from K to H", "from_the_edge_when_undoped_eV": 0.179, "change_eV": 0.016}, {"band": "valence", "at": "K", "from_the_edge_when_undoped_eV": 0.323, "change_eV": -0.004}], "free_electrons": {"with_the_dopant": {"optical_mass_in_electron_masses": 0.702, "unscreened_plasma_energy_eV": 0.996}, "undoped_in_a_uniform_background": {"gap_change_eV": -0.002, "fermi_level_above_the_conduction_edge_eV": 0.11, "optical_mass_in_electron_masses": 0.664, "unscreened_plasma_energy_eV": 1.02}, "undoped_with_rigid_bands": {"fermi_level_above_the_conduction_edge_eV": 0.11, "optical_mass_in_electron_masses": 0.666, "optical_mass_by_axis": {"across c": 0.7, "along c": 0.606}, "unscreened_plasma_energy_eV": 1.02, "states_at_the_fermi_level_per_eV_cm3": 7.2e+21}, "rigid_bands'_change_with_spin_orbit_coupling": {"fermi_level's_depth_eV": 0.0, "optical_mass_percent": 0}}, "band_at_the_fermi_surface": {"slope_over_the_undoped_band's": 0.95, "with_only_the_seven_nearest_put_down_to_the_array": 0.91, "with_the_array's_own_slowing": 0.87, "weight_kept_percent": 74, "on_the_dopant_percent": 12.0, "mostly_in_its_shell": "d", "on_the_replaced_atom_when_undoped_percent": 2.4}, "notes": ["It's given no Fermi level with the dopant, since in such layered cells the sampled k-points often disagree with the cell's own k-mesh. Its mass rests on the same points, and so is uncertain.", "The mass with the dopant is rough, and may change much with the cell, since the band keeps only 61% of its weight at the sampled k-points."]}, "TASK, a meta-GGA made for band gaps": {"k_mesh": "4×4×4, shifted off Γ", "spin": "It was started with a moment, and the array's moments are all parallel. An edge's level is the two spins' mean.", "outcome": "The dopant mixes so strongly with the host's conduction band that its electrons are neither clearly free nor clearly bound, so they are given no number, Fermi level or mass.", "moment_bohr_magnetons": {"cell": 0.61, "in_the_dopant's_sphere": 0.24, "in_its_neighbours'": -0.01}, "undoped_gap_eV": 1.223, "conduction_edge": {"note": "It isn't well defined, since the dopant spreads its weight over levels that lie well apart."}, "valence_edge": {"shift_eV": -0.027, "weight_kept_percent": 99, "on_the_dopant_percent": 1.7, "minority_spin_over_majority_eV": 0.023}, "next_valleys": [{"band": "conduction", "at": "0.25 of the way from K to H", "from_the_edge_when_undoped_eV": 0.033, "change_eV": null}, {"band": "valence", "at": "K", "from_the_edge_when_undoped_eV": 0.33, "change_eV": -0.005}], "conduction_band_at_the_level_that_one_electron_for_each_dopant_would_reach": {"slope_over_the_undoped_band's": 0.98, "with_only_the_seven_nearest_put_down_to_the_array": 0.95, "with_the_array's_own_slowing": 0.9, "weight_kept_percent": 73, "on_the_dopant_percent": 10.0, "mostly_in_its_shell": "d", "on_the_replaced_atom_when_undoped_percent": 2.4}, "impurity_bands_in_the_gap": [{"spin": "majority", "mean_eV": 1.19, "range_eV": [1.08, 1.35], "filled_percent": 65, "on_the_dopant_percent": 23, "on_its_neighbours_percent": 7, "can_hold_electrons": 1}], "energies_looked_at_eV": [-1.2, 2.3]}, "LAK, a meta-GGA made for gaps and bonding": {"k_mesh": "4×4×4, shifted off Γ", "spin": "It was started with a moment, and the array's moments are all parallel. An edge's level is the two spins' mean.", "outcome": "Each dopant gives 1 free electron to the host's conduction band, or 5.0×10²⁰ cm⁻³.", "moment_bohr_magnetons": {"cell": 0.74, "in_the_dopant's_sphere": 0.37, "in_its_neighbours'": 0.01}, "undoped_gap_eV": 1.063, "conduction_edge": {"note": "It isn't well defined, since the dopant spreads its weight over levels that lie well apart.", "split_in_the_majority_spin_between": [{"shift_eV": -0.108, "weight_percent": 21}, {"shift_eV": -0.044, "weight_percent": 64}, {"shift_eV": 0.025, "weight_percent": 12}]}, "valence_edge": {"shift_eV": -0.028, "weight_kept_percent": 99, "on_the_dopant_percent": 1.6, "minority_spin_over_majority_eV": 0.034}, "next_valleys": [{"band": "conduction", "at": "0.25 of the way from K to H", "from_the_edge_when_undoped_eV": 0.172, "change_eV": null}, {"band": "valence", "at": "K", "from_the_edge_when_undoped_eV": 0.315, "change_eV": -0.006}], "free_electrons": {"with_the_dopant": {"optical_mass_in_electron_masses": 0.679, "unscreened_plasma_energy_eV": 1.01}, "undoped_in_a_uniform_background": {"gap_change_eV": 0.001, "fermi_level_above_the_conduction_edge_eV": 0.109, "optical_mass_in_electron_masses": 0.665, "unscreened_plasma_energy_eV": 1.02}, "undoped_with_rigid_bands": {"fermi_level_above_the_conduction_edge_eV": 0.109, "optical_mass_in_electron_masses": 0.666, "optical_mass_by_axis": {"across c": 0.706, "along c": 0.598}, "unscreened_plasma_energy_eV": 1.02, "states_at_the_fermi_level_per_eV_cm3": 7.3e+21}}, "band_at_the_fermi_surface": {"slope_over_the_undoped_band's": 0.98, "with_only_the_seven_nearest_put_down_to_the_array": 0.96, "with_the_array's_own_slowing": 0.94, "weight_kept_percent": 84, "on_the_dopant_percent": 6.8, "mostly_in_its_shell": "d", "on_the_replaced_atom_when_undoped_percent": 2.4}, "notes": ["It's given no Fermi level with the dopant, since in such layered cells the sampled k-points often disagree with the cell's own k-mesh. Its mass rests on the same points, and so is uncertain.", "The mass with the dopant is rough, and may change much with the cell, since the band keeps only 69% of its weight at the sampled k-points."]}, "no_result": {"HSE06": "It wasn't run in this cell."}}, "run_times": ["PBEsol relaxation of a doped cell in VASP, 7 runs (72 atoms): 485 to 2,256 s each on 16 vCPUs (AMD EPYC, Intel Xeon).", "r²SCAN+rVV10 relaxation of a doped cell in VASP, 6 runs (72 to 96 atoms): 868 to 3,061 s each on 32 vCPUs (AMD EPYC, Intel Xeon).", "r²SCAN bands of the doped cell in VASP, 2 runs (96 atoms): 1,690 to 2,333 s each on 32 vCPUs (AMD EPYC).", "r²SCAN+rVV10 stress of the doped cell in VASP (96 atoms): 7,779 s on 32 vCPUs (AMD EPYC).", "r²SCAN+rVV10 stress of the undoped cell in VASP (96 atoms): 1,075 s on 32 vCPUs (Intel Xeon).", "r²SCAN bands of the undoped cell in VASP (96 atoms): 1,677 s on 32 vCPUs (AMD EPYC).", "r²SCAN bands of the undoped cell with carriers in a uniform background in VASP (96 atoms): 1,160 s on 32 vCPUs (AMD EPYC).", "TASK bands of the doped cell in VASP (96 atoms): 3,119 s on 32 vCPUs (Intel Xeon).", "TASK bands of the undoped cell in VASP (96 atoms): 1,048 s on 32 vCPUs (Intel Xeon).", "TASK bands of the undoped cell with carriers in a uniform background in VASP (96 atoms): 1,267 s on 32 vCPUs (Intel Xeon).", "LAK bands of the doped cell in VASP (96 atoms): 3,356 s on 32 vCPUs (Intel Xeon).", "LAK bands of the undoped cell in VASP (96 atoms): 1,098 s on 32 vCPUs (AMD EPYC).", "LAK bands of the undoped cell with carriers in a uniform background in VASP (96 atoms): 977 s on 32 vCPUs (AMD EPYC)."]}